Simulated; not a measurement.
{"formula": "AuSH", "space_group": "Aem2", "property": "spin–orbit splittings at the band edges", "method": {"name": "r²SCAN with spin–orbit coupling", "program": "dft", "known_error": "In our tests on 11 semiconductors with no atom heavier than tellurium, r²SCAN's split-off energies were typically 5% under the measured ones (in Carrier and Wei, arXiv:cond-mat/0403409), while its gaps are usually too narrow, and its spin splittings have had only one test against measurement (Sakano et al., arXiv:1205.3005)."}, "notes": ["The bands, and so the gap, were made self-consistent with spin–orbit coupling, with no atom moved.", "Coordinates of k are in the reciprocal axes of the conventional cell.", "The remaining notes are on the crystal's structure and ground state.", "The gap in r²SCAN+rVV10 is typically 20 to 30% too narrow, by our tests.", "With spin–orbit coupling a gap in r²SCAN+rVV10 is usually too narrow, so it needn't be nearer the real one than the gap without."], "values": {"r²SCAN_gap_without_the_coupling_eV": 1.95, "r²SCAN_gap_with_the_coupling_eV": 1.68, "valence_top_at": "zone-boundary point k = (0.5, 0, 0)", "conduction_bottom_at": "near k = (0.05, 1, 0)", "valence_spin_splitting_meV": 0, "valence_spin_splitting_coefficient_α_eV_Å": 0.13, "conduction_spin_splitting_meV": 150, "conduction_spin_splitting_coefficient_α_eV_Å": 1.2}, "structure": {"cell": {"a": 4.968, "b": 6.996, "c": 6.16}, "sites": [["Au", "4a", 0, 0, 0], ["H", "4c", 0.4011, 0.25, 0.1936], ["S", "4c", 0.3026, 0.25, 0.9875]], "relaxed_in": "r²SCAN+rVV10", "starting_structure": "a calculated one from the Open Quantum Materials Database"}, "ground_state": {"method": "r²SCAN+rVV10", "program": "dft", "energy_above_hull_meV_per_atom": 0, "magnetic_order": "none"}, "notes_on_the_results": {"notes": ["Without the coupling, neither edge is a threefold level that lies clear of the other bands, so no split-off energy is given.", "Spins at the valence edge: the band's two branches lie within 1 meV of each other. Near the zone-boundary point k = (0.5, 0, 0) they part by 2αk, with a linear coefficient α of 0.13 eV Å along [0 1 0] and next to nothing across it. The spins keep mostly to one axis, along [1 0 0]. Their component along it makes up 99% of their squared length, with each direction of k weighted by its splitting squared. Rashba's pattern makes up 57% of the spins' squared length, with the same weights.", "Spins at the conduction edge: the band's two branches lie 150 meV apart. The edge lies 0.066 Å⁻¹ from the zone-boundary point k = (0, 1, 0), where time reversal makes them meet, and 41 meV lower than the band there. Near that point they part by 2αk, with a linear coefficient α of 1.20 eV Å along [1 0 0], 0.35 along [0 1 0], and next to nothing at right angles to both. The spins keep mostly to one axis, along [0 1 0]. Their component along it makes up 99% of their squared length, with each direction of k weighted by its splitting squared. But the spin–orbit field that splits the branches keeps less to one axis than the spins do, since they follow it more fully along some axes than along others. The field's share, which is the largest α² over the sum of α² along α's three principal axes, is 92%, and counts as the overall share. Rashba's pattern makes up 59% of the spins' squared length, with the same weights."]}, "run_times": {"this_property": ["r²SCAN single point, 2 runs (6 atoms): 5 s (96 k-points) and 9 s (360 k-points) on 4 vCPUs (AMD EPYC).", "r²SCAN single point with band energies, 4 runs (6 atoms, 96 k-points): from 5 s (bands at 23 k-points) to 9 s (bands at 115 k-points) on 4 vCPUs (AMD EPYC), summing to 26 s.", "r²SCAN+SOC single point with band energies (6 atoms, 96 k-points, with a search for the band edges over many further k-points): 9 s on 16 vCPUs (AMD EPYC).", "Together these used 5.1 vCPU-minutes."]}}